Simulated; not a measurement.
{"formula": "CsNaAsCl6", "space_group": "P312", "property": "magnetic ground state among collinear orders", "method": {"name": "r²SCAN+rVV10", "program": "dft", "known_error": "On insulators without a U in our tests, it told rightly whether a magnet has a net moment or is an antiferromagnet in 124 of 135, missed measured ordered moments by 0.4 μB on average, and gave an order to 9 of 22 that really have none. Its competing phases and elements may have used any of our builds. Put on one zero, their energies agreed within 0.13 meV per atom in nine of ten, but about one magnetic run in fifty ended in another state."}, "notes": ["The moments are spins alone, and a site's is that within a sphere whose radius is about 0.4 of its atom's shortest bond."], "caution": "Some of these results are doubtful; see the notes after them.", "structure": {"cell": {"a": 6.75, "c": 7.49}, "sites": [["Cs", "1a", 0, 0, 0], ["Na", "1d", "1/3", "2/3", 0.5], ["As", "1f", "2/3", "1/3", 0.5], ["Cl", "6l", 0.3853, 0.0405, 0.6856]], "relaxed_in": "r²SCAN+rVV10", "starting_structure": "a calculated one from the Alexandria database"}, "values": {"magnetic_order": "antiferromagnetic", "kind_of_order_is_decided_in_this_method": false, "net_moment_μB_per_formula_unit": 0.0, "site_moments_μB": {"As": [0.18, -0.18], "Cl": [0.1, -0.1]}, "list_of_orders": [{"order": "the ground state's order (spins opposed in none of the As–As pairs at 6.75 Å and all at 7.49 Å)", "energy_meV_per_magnetic_atom": -0.2}, {"order": "spins opposed in 2/3 of the As–As pairs at 6.75 Å and none at 7.49 Å", "energy_meV_per_magnetic_atom": 0.0}, {"order": "spins opposed in 2/3 of the As–As pairs at 6.75 Å and all at 7.49 Å", "energy_meV_per_magnetic_atom": 0.0}, {"order": "parallel spins", "energy_meV_per_magnetic_atom": 0}]}, "ground_state": {"method": "r²SCAN+rVV10", "program": "dft", "energy_above_hull_meV_per_atom": 105}, "notes_on_the_results": {"notes": ["By their coarse meshes of k-points, the list's energies can be several meV off.", "The magnetic order is undecided, since the lowest states are too close to rank with confidence. One of them has a net moment of 1.0 μB per formula unit, and the values are for another. Spins are parallel out to 5.01 Å, and opposed in all of the Cl–Cl pairs at 5.05 Å and in all at 5.14 Å. The spins form (001) layers 1.4 to 4.7 Å apart, three up and three down. With its spins parallel, the net moment is 1.00 μB per formula unit, which counts the spin outside the spheres too.", "This is the lowest state found from five collinear starts. The list's distances and energies, per As or Cl atom, are from rougher runs with fewer k-points, on the structure relaxed from parallel spins. With the full k-points, and relaxed only where that promised a gain, this state lies 0.2 meV per As or Cl atom below parallel spins. Relaxing this order promised next to no gain, so its structure is the one to which the parallel start relaxed. The gap depends on the order: in r²SCAN+rVV10 and on the same k-points, another state, with a net moment of 1.0 μB per formula unit, has a gap that is 0.19 eV narrower. The list leaves out the state without moments, which lies at +14.6.", "In r²SCAN+rVV10, a gap as narrow as this crystal's is often half the real one, or less."]}}